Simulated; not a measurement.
{"formula": "NaCuSe", "space_group": "P4/nmm", "property": "lattice thermal conductivity", "of": {"temperature_K": 600}, "method": {"name": "the phonons' Boltzmann equation with three-phonon, four-phonon and isotope scattering, and wave-like tunnelling between branches, on forces from r²SCAN", "program": "The DFT code, phono3py 4.13 and FourPhonon 1.3, with our own scripts for the force constants", "known_error": "In our tests near 300 K, some in PBEsol, crystals that were too anharmonic for this method or had imaginary modes came out at 0.3 to 4 times the measured value."}, "notes": ["Wavevectors q are in the reciprocal axes of the conventional cell.", "The remaining notes are on the crystal's structure and ground state.", "A real form can lie above another if it is made at high pressure or temperature. DFT can also misrank two forms, as r²SCAN puts rutile above anatase, and hcp Co above bcc.", "r²SCAN puts Cu's and Ag's filled d levels too high, so such a compound's gap is typically 0.6 to 1.1 eV too narrow, and can close."], "caution": "Some of these results are doubtful; see the notes after them.", "values": {"conductivity_W_per_m_K": null}, "structure": {"origin_choice": 2, "cell": {"a": 4.053, "c": 6.826}, "sites": [["Na", "2c", 0.25, 0.25, 0.338], ["Cu", "2a", 0.75, 0.25, 0], ["Se", "2c", 0.25, 0.25, 0.7772]], "relaxed_in": "r²SCAN", "starting_structure": "a measured one from the Crystallography Open Database"}, "ground_state": {"method": "r²SCAN", "program": "dft", "energy_above_hull_meV_per_atom": 41, "magnetic_order": "none"}, "notes_on_the_results": {"notes": ["The conductivity isn't settled, since in displacements as large as thermal motion's at 600 K the cubic forces are 41.2% of the harmonic ones, and we trust force constants of the lattice at rest only up to 30%. The fitted force constants give no imaginary phonon.", "Its phonons' widths are on average 73.2% of their frequencies, counting none as over 100%, where we trust this perturbation theory only up to 8%. The solution itself came to 0.18 W/(m K), as a mean over directions. That and the figures below may be far off, and count as no values. In our tests, crystals that were too anharmonic mostly came out at 0.4 to 0.9 times their measured conductivities, but CuI at 4 times. The force constants were fitted to the forces in 108 randomly displaced supercells, with Born charges found by perturbation theory with r²SCAN.", "By direction, the solution came to 0.18 W/(m K) in the plane of a and b, and 0.17 along c.", "The heat capacity is 2.20 MJ/(m³ K). In displacements as large as classical thermal motion's, the cubic forces are 41% of the harmonic ones. The strongest bonds set that figure, which says little of a loosely held atom. Over all the modes, most of which carry little heat, the phonons' widths are on average 73.2% of their frequencies. Four-phonon collisions make 47% of the scattering of those that carry the heat.", "Half of the heat is carried by phonons below 136 cm⁻¹, and nine tenths below 193, in a spectrum that reaches 211. Half is carried by free paths of over 0.08 nm, in modes that hold 11% of the heat capacity. Half is carried by phonons that are faster than 1.1 km/s, and half by those that live longer than 0.08 ps. These medians follow whichever modes still carry the heat, so more scattering can raise them.", "By frequency, in steps of 20 cm⁻¹ from zero, the shares of the heat are 8, 12, 5, 6, 3, 6, 12, 14, 16 and 13%, with 4% above 200. By branch, counted from the lowest at each wavevector, the first 6 carry 7, 11, 5, 1, 7 and 3%, and the other 12 together 66%.", "These are the 8 modes with the largest shares of the heat on this mesh of 2,025 wavevectors, each with its number of equivalent wavevectors, its frequency, speed and lifetime, and their joint share: branch 2 at q = (1/15, 1/15, 1/9), ×8, 23 cm⁻¹, 2.3 km/s, 0.87 ps, 3.2%; branch 1 at q = (1/15, 0, 0), ×4, 9 cm⁻¹, 1.6 km/s, 1.4 ps, 1.6%; branch 2 at q = (1/15, 0, 0), ×4, 12 cm⁻¹, 2.2 km/s, 0.67 ps, 1.4%; branch 2 at q = (1/15, 0, 1/9), ×8, 17 cm⁻¹, 2.1 km/s, 0.37 ps, 1.2%; branch 1 at q = (1/15, 0, 1/9), ×8, 14 cm⁻¹, 1.8 km/s, 0.49 ps, 1.2%; branch 3 at q = (1/15, 0, 0), ×4, 23 cm⁻¹, 4.1 km/s, 0.13 ps, 1.0%; branch 2 at q = (1/15, 1/15, 0), ×4, 20 cm⁻¹, 2.5 km/s, 0.36 ps, 0.8%; branch 5 at q = (1/15, 0, 1/3), ×8, 56 cm⁻¹, 2.1 km/s, 0.31 ps, 0.7%. The modes nearest Γ also stand for the longer waves that the mesh misses, so their shares, and those of the lowest frequencies, depend on the mesh. The four-phonon rates are sampled at random, so the lifetime and share of a mode that is scattered mostly that way can be far off.", "It would be 103% higher without four-phonon scattering, the same with one isotope of each element, and the same by relaxation times, which treat every collision as resisting the flow. The rise without four-phonon scattering is more than those collisions' share suggests, partly since it rests on modes with little other scattering, which are sampled coarsely. Tunnelling between modes gives 83% of it, or 0.14 W/(m K), which is left out of the shares of the heat above. In grains of 100 nm, whose walls scatter every phonon, it is 0.18 W/(m K), or 100% as much. That includes 0.14 W/(m K) of tunnelling, which was calculated again with the walls' scattering added to the modes' widths. Of the heat in those grains, tunnelling aside, half is carried below 136 cm⁻¹ and nine tenths below 193, and the lowest three branches carry 23%. With tunnelling, the conductivity within such a grain is 0.18 W/(m K) along a, 0.18 along b and 0.17 along c. Tunnelling isn't calculated again for the mean values without four-phonon scattering and with one isotope of each element, but is held at 0.14 W/(m K).", "By the fitted force constants, the lowest optical mode at Γ is 37 cm⁻¹, moving the atoms mostly perpendicular to c, with 71% of its kinetic energy on Cu and 27% on Se; and the lowest mode of the waves that double the cell, at A, is 19 cm⁻¹, with 65% of its kinetic energy on Cu and 28% on Se. Under 40 cm⁻¹ the fit can be off by tens of cm⁻¹, and can hide a weak instability. A mode can be low because its atoms are heavy, so these shares needn't show which atom is held most loosely.", "At 600 K its phonons are strongly damped. Heat then also shifts their frequencies, which is left out, and can change the value by a third or more.", "A separate calculation of its harmonic spectrum, by frozen waves, found no imaginary mode at its own wavevectors.", "The remaining notes are on the crystal's structure and ground state.", "Another structure of this formula, one built by analogy with a form of KCuSe, in space group P6_3/mmc, lies 16 meV per atom below the crystal."]}, "run_times": {"this_property": ["Drawing of randomly displaced supercells: 1 s on 4 vCPUs (AMD EPYC).", "r²SCAN single point, 110 runs: from 10 s (18 atoms, 12 k-points) to 34 s (30 atoms, 16 k-points) on 4 vCPUs (AMD EPYC), summing to 37 min.", "r²SCAN single point, 2 runs (30 atoms, 3×3×3 k-mesh): 17 to 21 s each on 16 vCPUs.", "r²SCAN DFPT permittivity and Born charges with their ground state (6 atoms, 384 k-points, further k-points of its own for the field's response): 24 s on 16 vCPUs (Intel Xeon).", "phono3py and FourPhonon, phonon Boltzmann transport with three-phonon scattering and randomly sampled four-phonon processes, after a fit of force constants to given forces (6 atoms, 2,025 three-phonon q-points): 3.1 min on 16 vCPUs (AMD EPYC).", "Together these used 3.6 vCPU-hours."]}}